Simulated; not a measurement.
{"formula": "Cu2HgGeS4", "space_group": "I-42m", "property": "relaxed structure and formation energy", "method": {"name": "r²SCAN", "program": "dft", "known_error": "On compounds other than oxides and halides in our tests, it missed measured formation enthalpies by 0.06 eV per atom and volumes by 1.6% on average. Its competing phases and elements may have used one too. Put on one zero, their energies agreed within 0.13 meV per atom in nine of ten, but about one magnetic run in fifty ended in another state."}, "notes": ["A learned potential took the relaxation's first steps, and DFT finished it. No distortion of lower symmetry was looked for, except any that an order of spins or orbitals brings, so the crystal may be unstable against one.", "The values with spin–orbit coupling rest on a further run, with no atom moved. All the others leave it out.", "The hull is built from a list of measured and predicted phases of these elements, in the same method. Most of those were relaxed by a learned potential and then loosely by DFT, which in a few left the potential's cell as it was.", "In our tests the cohesive energies of 22 transition metals missed by 0.4 eV per atom on average, and a compound carries its elements' errors in proportion.", "r²SCAN puts Cu's and Ag's filled d levels too high, so such a compound's gap is typically 0.6 to 1.1 eV too narrow, and can close."], "caution": "Some of these results are doubtful; see the notes after them.", "structure": {"cell": {"a": 5.507, "c": 10.492}, "sites": [["Cu", "4d", 0, 0.5, 0.25], ["Hg", "2a", 0, 0, 0], ["Ge", "2b", 0, 0, 0.5], ["S", "8i", 0.2251, 0.2251, 0.365]], "relaxed_in": "r²SCAN", "before_relaxation": {"source": "a measured one from the Crystallography Open Database", "space_group": "I-42m", "cell": {"a": 5.487, "c": 10.542}, "sites": [["Cu", "4d", 0, 0.5, 0.25], ["Hg", "2a", 0, 0, 0], ["Ge", "2b", 0, 0, 0.5], ["S", "8i", 0.2321, 0.2321, 0.3679]]}}, "values": {"formation_energy_eV_per_atom": -0.378, "energy_above_hull_meV_per_atom": 0, "cohesive_energy_eV_per_atom": 3.37, "band_gap_eV": 0.31, "gap_is_direct": true, "least_direct_gap_eV": 0.31, "density_g_per_cm3": 5.52, "volume_Å3_per_atom": 19.89, "magnetic_order": "none", "formation_energy_with_spin_orbit_eV_per_atom": -0.381, "band_gap_with_spin_orbit_eV": 0.28, "least_direct_gap_with_spin_orbit_eV": 0.28, "dimensions_of_bonding": 3, "is_polar": false, "nearest_neighbours_Å": {"Ge–S": 2.25, "Cu–S": 2.3, "Hg–S": 2.57}, "neighbours": {"Cu": "4 S at 2.30 Å [CuS₄ tetrahedron, angles 106 to 117°]", "Hg": "4 S at 2.57 Å [HgS₄ tetrahedron]", "Ge": "4 S at 2.25 Å [GeS₄ tetrahedron, angles 102 to 113°]", "S": "1 Ge at 2.25 Å, 2 Cu at 2.30 Å and 1 Hg at 2.57 Å"}, "shortest_distances_of_other_pairs_Å": {"Cu–Hg": 3.8, "Cu–Ge": 3.8, "Cu–Cu": 3.89, "Hg–Ge": 3.89}, "lowest_mixture_of_other_formulas": [{"formula": "Cu5Ge2S7", "space_group": "C2", "share_of_atoms": 0.7, "formation_energy_eV_per_atom": -0.427, "structure_is_by_analogy": true}, {"formula": "HgS", "space_group": "P3_221", "share_of_atoms": 0.2, "formation_energy_eV_per_atom": -0.24, "structure_is_from": "the Materials Project"}, {"formula": "GeS2", "space_group": "P2_1/c", "share_of_atoms": 0.075, "formation_energy_eV_per_atom": -0.402, "structure_is_from": "the Materials Project"}, {"formula": "Hg", "share_of_atoms": 0.025}], "energy_above_that_mixture_meV_per_atom": -1}, "measured": ["Measured at an unlisted temperature: a = 5.487 Å and c = 10.542 Å (Parasyuk et al., Journal of Alloys and Compounds 334, 143, 2002; COD 1532032). The relaxed volume is 0.2% larger. In the measured cell, the relaxed fractional coordinates put every atom within 0.07 Å of its measured place.", "Measured on Cu2HgGeS4 (high-temperature orthorhombic, Pmn21): band gap 1.6 eV.", "Measured: density 5.5339 g/cm³ (low-temperature tetragonal, calculated from X-ray cell).", "Measured: density 5.5339 g/cm³ (tetragonal, low-temperature modification, X-ray density).", "Measured: density 5.53 g/cm³ (stannite, 300 K, X-ray).", "Measured: volume 19.84 Å³/atom (diffraction)."], "notes_on_the_results": {"notes": ["With a gap as narrow as this crystal's, r²SCAN can put the wrong valley lowest, as it does in Ge.", "Through its 4 S, Cu shares corners with 4 Cu (Cu–S–Cu 116°), 4 Hg and 4 Ge. Through its 4 S, Hg shares corners with 8 Cu and 4 Ge. Through its 4 S, Ge shares corners with 8 Cu and 4 Hg.", "The formation energy is relative to fcc Cu, solid Hg, diamond Ge and orthorhombic S₈.", "Another structure of this formula, one from the Materials Project in space group Pmn2_1, lies 2 meV per atom above the crystal, which counts as a tie, and has nearly the same volume.", "The relaxed crystal is itself among the listed phases, one from the Materials Project, and the Materials Project or the COD lists a sample in its space group.", "No moments survive from a start with parallel spins.", "The band gap is direct, at Γ.", "Spin–orbit coupling changes the gap by at most a third, and on average narrows the direct gaps by under a third of the least one, so the bands are taken not to be inverted by it."]}, "run_times": {"relaxation_and_ground_state": ["r²SCAN single point, 6 runs (8 atoms): from 6 s (75 k-points, spin-polarised, light settings) to 15 s (245 k-points) on 4 vCPUs, summing to 62 s.", "r²SCAN relaxation (8 atoms, 147 k-points, 4 steps): 7 s on 4 vCPUs (AMD EPYC 9R45).", "r²SCAN single point with band energies, 3 runs (8 atoms, 147 k-points): from 5 s (bands at 3 k-points) to 17 s (bands at 90 k-points) on 4 vCPUs (AMD EPYC), summing to 31 s.", "r²SCAN+SOC single point with band energies (8 atoms, 75 k-points, bands at 8 k-points): 19 s on 4 vCPUs (AMD EPYC).", "r²SCAN+SOC single point with band energies (8 atoms, 75 k-points, with a search for the band edges over many further k-points): 12 s on 16 vCPUs (AMD EPYC).", "Together these used 11 vCPU-minutes."]}}